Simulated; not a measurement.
{"step": "RhCl2* → RhCl* + Cl*", "covered_by": "Si*, 16 in the cell, or 15.9 a nm²", "face": "Rh(111)", "about": "Part of a network of reactions for the thermal atomic layer deposition of Rh on itself. The slab was cut from the crystal at rev-vdW-DF2's lattice (a = 3.811 Å), and is 6.6 Å thick, with its lowest 50% of atoms held. In rev-vdW-DF2's tests of this slab with Cl, CO and an adatom, a finer k-mesh than the energies' moved an energy of adsorption by up to 0.01 eV (0.6%), a wider cell (where the site was the same) by 0.04 eV (2.1%), and more held layers by 0.06 eV (3.0%), where the percentages are of those energies' mean size. The clean slab has no moment in rev-vdW-DF2, but r²SCAN+rVV10 has a magnetic state that is 3 meV an atom lower, which isn't used.", "method": "Plane-wave PAW DFT in our DFT code. rev-vdW-DF2 made the structures and vibrations, from starts that learned potentials proposed, and r²SCAN+rVV10, optB88-vdW and RPBE are single points on those structures. optB88-vdW is close kin to rev-vdW-DF2, so their agreement shows little. RPBE has no dispersion, so it binds large fragments too weakly, to the slab and to each other. A star marks what is adsorbed. Energies are electronic, with no zero-point energy unless they say so. PET-MAD ran with D3 dispersion. The slab is Rh64, with its lowest 32 atoms held, in a cell of 1.01 nm² by 25 Å, with a dipole correction. Its k-mesh is 2×2 shifted for structures and 3×3 shifted for energies, which are extrapolated from a Gaussian smearing of 0.2 eV. Each energy had a search for lower electronic states. rev-vdW-DF2's also tested for a magnet, and the other methods have spin only where it found one. In a bond or a structure the slab's atoms are marked (s) and the layer's (l), and z is from the slab's highest atom under the layer alone. Atoms count as bonded within 1.22 times the sum of their covalent radii plus 0.1 Å, and hollows of different stacking aren't told apart. Wavenumbers are with the slab held still, so by the reduced mass the stretch of a bond to one of its atoms is too low, by up to about half where that atom is much the lighter. The layer is held still too, so the stretch of a heavy atom's bond to one of its light atoms can be several times too low. The layer serves as the surface. Its atoms stay near their places in the lowest arrangement found in which all touch the slab, and none of the slab's moves by over about 1.8 Å. Each energy is taken against that layer alone. Whatever the equation names is added to the whole layer. Whether such a layer would form, or last at a process's temperature, isn't tested here. Each reactant and product is at its lowest found, in a cell of its own with the whole layer.", "the_layer_alone_in_rev-vdW-DF2": {"copies_by_their_bonds": {"Si to 3 Rh": 16}, "contacts_of_bonding_length_between_copies": {"Si–Si": 48}}, "search": "The learned potential PET-MAD began 18 scans and 40 guesses with the bonds half made, and refined the lowest. DFT tried 3 of its lowest paths, and a lower one may exist. Moves between sites are taken to be faster than the step.", "known_errors": ["Against 15 barriers of small molecules on Ru, Rh, Ir and NiAl, derived from measurements (three are those of functionals that match molecular beams, one of them RPBE), the mean absolute error was 0.41 eV (46% of the mean size) in rev-vdW-DF2, 0.50 (55%) in r²SCAN+rVV10, 0.35 (39%) in optB88-vdW and 0.16 (18%) in RPBE. On average rev-vdW-DF2 put the 7 from the gas 0.56 eV (77%) too low, the 5 splittings on the surface 0.29 eV (31%) too low and the 3 recombinations 0.28 eV (22%) too high. In rev-vdW-DF2, 29 differences between them of over 0.2 eV (0.87 on average) were 58% off, and 86% had the right sign. So rev-vdW-DF2 missed our pass mark (0.2 eV and 25%, with differences under 50% off and 85% right in sign). RPBE met it. Trends between faces are barely tested. No measured case had a halogen, a precursor or a large ligand, or was on Mo or a silicide.", "In all 26 whole reactions that were checked against tabulated enthalpies (of metal halides, carbonyls and RuO₄), all four methods put the way from the gaseous precursor to the film too far uphill, by a mean 1.6 to 1.9 eV a molecule (47% to 57% of the mean size). Their spread doesn't show this error, and how it's shared among the steps is unknown.", "That check is of clean faces. Among spectators only two values were checked, water's binding among O on Ru and CO's barrier to burning among O on Rh (with 0.44 of a layer, against the measured 0.5), and the mean absolute error was 0.18 eV (20% of the mean size) in rev-vdW-DF2, 0.33 (37%) in r²SCAN+rVV10, 0.18 (21%) in optB88-vdW and 0.27 (30%) in RPBE. These are too few for a pass.", "A lower arrangement may exist. A fragment that is no step's reactant has seldom had such a start.", "Of 161 random states and tops on covered faces, a search twice as long from another seed found one lower by over 0.1 eV for 29 (18%), by 1.12 eV at most, and only a higher one for 25. It found one for 1 of the 2 that had none.", "In 14 random cases with no spin in the narrower cells, VASP's r²SCAN+rVV10 gave the saddles' heights over their two ends within 0.008 eV of this program's on average (1.0% of their mean size), and 0.04 eV at worst."], "outcome": "The top is a saddle that was converged on DFT's forces, with a negative curvature along its mode. DFT relaxations from its two sides gave the structures before and after it. Those could stop at 0.05 eV/Å, so either may be a shelf and no true minimum. The Rh–Cl distance is already 2.96 Å in the minimum before this saddle, as such a bond is stretched in the reactant too.", "top_above_the_reactants_eV": {"covered": {"rev-vdW-DF2": 0.33, "r²SCAN+rVV10": 0.45, "optB88-vdW": 0.35, "RPBE": 0.3, "range": "0.15 eV, 42% of their mean size (0.12 eV without RPBE)"}, "clean": {"rev-vdW-DF2": 0.32, "r²SCAN+rVV10": 0.32, "optB88-vdW": 0.31, "RPBE": 0.29}}, "top_above_the_products_eV": {"covered": {"rev-vdW-DF2": 0.31, "r²SCAN+rVV10": 0.41, "optB88-vdW": 0.33, "RPBE": 0.36, "range": "0.10 eV, 28% of their mean size (0.10 eV without RPBE)"}, "clean": {"rev-vdW-DF2": 0.15, "r²SCAN+rVV10": 0.16, "optB88-vdW": 0.13, "RPBE": 0.12}}, "reaction_energy_eV": {"covered": {"rev-vdW-DF2": 0.02, "r²SCAN+rVV10": 0.04, "optB88-vdW": 0.02, "RPBE": -0.06, "range": "0.10 eV, of values near zero (0.02 eV without RPBE)", "signs": "differ, but only by RPBE's"}, "clean": {"rev-vdW-DF2": 0.17, "r²SCAN+rVV10": 0.16, "optB88-vdW": 0.18, "RPBE": 0.17}}, "rise_of_the_top_from_the_clean_face_eV": {"rev-vdW-DF2": -0.64, "r²SCAN+rVV10": -0.67, "optB88-vdW": -0.61, "RPBE": -1.02, "range": "0.41 eV, 56% of their mean size (0.06 eV without RPBE)", "signs": "agree"}, "rates": {"about": "By transition-state theory, at kT/h over the highest in free energy of the top and the two sides, with no tunnelling, diffusion or count of equivalent paths. Where two fragments meet, a constant is per site, and is to be multiplied by both coverages. The adsorbate's atoms vibrate harmonically on a rigid slab, with imaginary modes and those under 50 cm⁻¹ raised to that, which understates the entropy of what is loosely bound. They leave out the layer's own vibrations and the entropy of its arrangements.", "°C": [200, 300, 400], "forward": {"rev-vdW-DF2_zero_point_change_to_the_top_eV": -0.01, "rev-vdW-DF2_prefactor_over_the_top_at_300_°C_per_s": "3.7e+12", "log10_rate_constant_per_s": {"rev-vdW-DF2": [9.2, 9.8, 10.2], "r²SCAN+rVV10": [7.8, 8.7, 9.3], "optB88-vdW": [9.0, 9.6, 10.1], "RPBE": [9.5, 10.1, 10.4], "range": [1.7, 1.4, 1.1], "range_without_RPBE": [1.4, 1.1, 0.9]}}, "backward": {"rev-vdW-DF2_zero_point_change_to_the_top_eV": -0.01, "rev-vdW-DF2_prefactor_over_the_top_at_300_°C_per_s": "4.0e+12", "log10_rate_constant_per_s": {"rev-vdW-DF2": [9.4, 10.0, 10.4], "r²SCAN+rVV10": [8.4, 9.1, 9.6], "optB88-vdW": [9.3, 9.9, 10.3], "RPBE": [8.9, 9.6, 10.0], "range": [1.0, 0.9, 0.8], "range_without_RPBE": [1.0, 0.9, 0.8]}}}, "in_rev-vdW-DF2": {"apart": {"RhCl2*": "Rh to 1 Rh and 3 Si; Cl to 1 Si", "RhCl*": "Rh to 1 Rh and 3 Si", "Cl*": "Cl to 1 Si"}, "along_the_path": {"before": {"eV_against_the_top_on_the_structures_mesh": -0.29, "parting_Rh1–Cl2_Å": 2.96, "bonded": "Rh to 1 Rh and 3 Si; Cl to 1 Si"}, "top": {"eV_against_the_top_on_the_structures_mesh": 0.0, "parting_Rh1–Cl2_Å": 4.14, "bonded": "Rh to 1 Rh and 3 Si; Cl to 2 Si"}, "after": {"eV_against_the_top_on_the_structures_mesh": -0.18, "parting_Rh1–Cl2_Å": 5.3, "bonded": "Rh to 1 Rh and 3 Si; Cl to 1 Si"}}, "at_the_top": {"bonds_to_the_slab_Å": {"Rh1–Si(l)": [2.25, 2.25, 2.27], "Rh1–Rh(s)": [3.07], "Cl2–Si(l)": [2.45, 2.53]}, "own_bonds_Å": {"Rh1–Cl3": 2.26}, "bader_charge_e": -1.82, "bader_charges_e": {"Rh1": -0.8, "Cl2": -0.57, "Cl3": -0.44}, "work_function_eV": {"the_layer_alone": 5.14, "with_it": 5.78}, "wavenumbers_cm-1": "67i 30 34 91 159 168 175 191 363", "structure_Å": "Rh1 0.00 0.00 3.21; Cl2 3.97 -1.03 3.81; Cl3 0.23 -0.11 5.45; Rh(s) -0.02 0.04 0.14; Si(l) -1.59 0.95 1.89; Si(l) 1.55 0.98 1.91; Si(l) -0.03 -1.80 1.85; Si(l) 2.59 -1.66 1.89; Si(l) 5.51 -1.63 1.91"}}, "run_times": ["a search for a fragment's layers with the learned potential PET-MAD (84 atoms): 1,274 s on 16 vCPUs (AMD EPYC).", "anneals by molecular dynamics, and relaxations with a learned potential, and not DFT (80 atoms): 94 s on one shared H100.", "relaxations with a learned potential, and not DFT (80 atoms): 3 s on one shared H100.", "rev-vdW-DF2 relaxation of a slab in our DFT code, 5 runs (80 atoms): 31 to 206 s each on 16 vCPUs (AMD EPYC, Intel Xeon).", "rev-vdW-DF2 single point on a slab in our DFT code, with a search for lower electronic states, 4 runs (80 to 83 atoms): 25 to 755 s each on 16 vCPUs (AMD EPYC, Intel Xeon).", "a search for a fragment's poses with the learned potential PET-MAD (83 atoms): 643 s on 16 vCPUs (Intel Xeon).", "a search for a step's saddles with the learned potential PET-MAD (83 atoms): 1,291 s on 16 vCPUs (AMD EPYC).", "rev-vdW-DF2 search for a saddle and its ends in our DFT code, with the learned potential PET-MAD choosing the steps, 4 runs (83 atoms): 202 to 1,790 s each on 16 vCPUs (AMD EPYC, Intel Xeon).", "r²SCAN+rVV10 single point on a slab in our DFT code, with a search for lower electronic states, 2 runs (80 to 83 atoms): 147 to 162 s each on 16 vCPUs (AMD EPYC).", "optB88-vdW single point on a slab in our DFT code, with a search for lower electronic states, 2 runs (80 to 83 atoms): 56 to 74 s each on 16 vCPUs (AMD EPYC, Intel Xeon).", "RPBE single point on a slab in our DFT code, with a search for lower electronic states, 2 runs (80 to 83 atoms): 40 to 55 s each on 16 vCPUs (AMD EPYC, Intel Xeon).", "rev-vdW-DF2 force constants of an adsorbate by finite differences in our DFT code (83 atoms): 232 s on 16 vCPUs (AMD EPYC)."]}